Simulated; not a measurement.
{"material": "amorphous Ti₀.₇Si₀.₃O₂ on 4H-SiC", "family": "amorphous insulators on GaN and silicon carbide", "design": {"channel": "4H-SiC", "host": "Ti", "guest": "Si", "share": 0.3, "nitrogen": 0}, "what": "one periodic stack of amorphous Ti₀.₇Si₀.₃O₂ and 4H-SiC(0001), with two interfaces", "formula": "Ti23C120H24O78Si130", "method": "Quenched from the melt with the learned potential PET-MAD, and partly relaxed in r²SCAN with the channel's inner planes held. The barriers use this stack's line-up, HSE06 edges for the channel, and dielectric-dependent PBE0 edges for the vibrating glass. The channel is two mirrored halves, whose backs are capped with hydrogen and face each other across a gap.", "check_against_measurements": {"summary": "Barriers for holes were compared with 18 photoemission values from three groups, mostly of simple oxides on GaN. A change of insulator within one group's values was 0.63 eV off, against 1.03 eV for predicting no change, but among the metal oxides alone it was hardly better than predicting no change. Barriers for electrons failed the same check (1.6 eV off, no better than no change), and oxynitrides, the interface's own dipole and the other properties are unchecked.", "properties": {"barrier for holes": {"bar": "missed, with an error in a change of 0.63 eV, where 0.5 was allowed and predicting no change gives 1.03", "least_change_taken_as_resolved": "0.65 eV"}}, "failed": {"barrier for electrons": "an error in a change of 1.63 eV, against a bar of 0.50 and 1.60 for predicting no change"}}, "known_limit": "Against 12 measured cases on GaN and SiC, ten of this method's conduction edges were within about 0.8 eV, as often high as low. MgO's was about 3 eV too low, and that of an oxide of Al and Ti 1.5 eV too high. So a change in the barrier for electrons between insulators was no better than predicting none.", "caveats": ["By our own rule, a cell is partly crystallised if its cations' strongest Bragg peak is over half a perfect crystal's. Glassy ones have 0.15 to 0.4 of it, and some lie between.", "The hybrid's gaps of these glasses can miss those of real films by about 2 eV either way. Silica's is 9.9 eV against a measured 8.9 (Afanas'ev and Stesmans, 2000), and MgO's barriers on GaN are 2.3 eV for holes and 0.1 for electrons, against a measured 1.2 and 2.8 (Supardan and colleagues, 2019)."], "quench_ps": 14.1, "partly_crystallised": false, "strongest_bragg_peak_of_the_cations": 0.292, "barriers_ev": {"electrons": 0.307, "holes": 2.455}, "r2scan_gap_at_one_k_point_ev": 1.952, "largest_force_left_ev_angstrom": 0.074, "structure_from_learned_potential": {"lattice_angstrom": [[9.228, 5.328, 0.0], [-9.228, 5.328, 0.0], [0.0, 0.0, 45.111]], "sites_fractional": [["Si", 0.9893, 0.4962, 0.6079], ["Si", 0.1609, 0.829, 0.6087], ["Si", 0.9973, 0.0043, 0.6082], ["Si", 0.1622, 0.3326, 0.6057], ["Si", 0.3265, 0.6591, 0.6084], ["Si", 0.3308, 0.166, 0.6076], ["Si", 0.4976, 0.5042, 0.6076], ["Si", 0.6642, 0.8431, 0.6092], ["Si", 0.4909, 0.9975, 0.6055], ["Si", 0.6616, 0.3316, 0.6073], ["Si", 0.8279, 0.6655, 0.607], ["Si", 0.8312, 0.1689, 0.606], ["C", 0.162, 0.6632, 0.5947], ["C", 0.3248, 0.9975, 0.5928], ["C", 0.1649, 0.1662, 0.5933], ["C", 0.33, 0.498, 0.593], ["C", 0.4936, 0.8298, 0.5942], ["C", 0.4968, 0.3353, 0.5941], ["C", 0.664, 0.6728, 0.5946], ["C", 0.8308, 0.0011, 0.5932], ["C", 0.6623, 0.1653, 0.5934], ["C", 0.8265, 0.4991, 0.5925], ["C", 0.9964, 0.8348, 0.5951], ["C", 0.9968, 0.3347, 0.5924], ["Si", 0.1661, 0.666, 0.5523], ["Si", 0.3312, 0.9992, 0.5515], ["Si", 0.1664, 0.1662, 0.5516], ["Si", 0.3327, 0.4996, 0.5515], ["Si", 0.4989, 0.8321, 0.552], ["Si", 0.4995, 0.3339, 0.552], ["Si", 0.6663, 0.6682, 0.5522], ["Si", 0.8328, 0.9996, 0.5516], ["Si", 0.6663, 0.1668, 0.5516], ["Si", 0.8321, 0.4997, 0.5515], ["Si", 0.9997, 0.834, 0.5523], ["Si", 0.9995, 0.3339, 0.5513], ["C", 0.1667, 0.5, 0.5378], ["C", 0.3333, 0.8333, 0.5378], ["C", 0.1667, 1.0, 0.5378], ["C", 0.3333, 0.3333, 0.5378], ["C", 0.5, 0.6667, 0.5378], ["C", 0.5, 0.1667, 0.5378], ["C", 0.6667, 0.5, 0.5378], ["C", 0.8333, 0.8333, 0.5378], ["C", 0.6667, 1.0, 0.5378], ["C", 0.8333, 0.3333, 0.5378], ["C", 0.0, 0.6667, 0.5378], ["C", 0.0, 0.1667, 0.5378], ["Si", 0.1667, 0.5, 0.4959], ["Si", 0.3333, 0.8333, 0.4959], ["Si", 0.1667, 1.0, 0.4959], ["Si", 0.3333, 0.3333, 0.4959], ["Si", 0.5, 0.6667, 0.4959], ["Si", 0.5, 0.1667, 0.4959], ["Si", 0.6667, 0.5, 0.4959], ["Si", 0.8333, 0.8333, 0.4959], ["Si", 0.6667, 1.0, 0.4959], ["Si", 0.8333, 0.3333, 0.4959], ["Si", 0.0, 0.6667, 0.4959], ["Si", 0.0, 0.1667, 0.4959], ["C", 0.1667, 0.6667, 0.4819], ["C", 0.3333, 0.0, 0.4819], ["C", 0.1667, 0.1667, 0.4819], ["C", 0.3333, 0.5, 0.4819], ["C", 0.5, 0.8333, 0.4819], ["C", 0.5, 0.3333, 0.4819], ["C", 0.6667, 0.6667, 0.4819], ["C", 0.8333, 0.0, 0.4819], ["C", 0.6667, 0.1667, 0.4819], ["C", 0.8333, 0.5, 0.4819], ["C", 0.0, 0.8333, 0.4819], ["C", 0.0, 0.3333, 0.4819], ["Si", 0.1667, 0.6667, 0.44], ["Si", 0.3333, 0.0, 0.44], ["Si", 0.1667, 0.1667, 0.44], ["Si", 0.3333, 0.5, 0.44], ["Si", 0.5, 0.8333, 0.44], ["Si", 0.5, 0.3333, 0.44], ["Si", 0.6667, 0.6667, 0.44], ["Si", 0.8333, 0.0, 0.44], ["Si", 0.6667, 0.1667, 0.44], ["Si", 0.8333, 0.5, 0.44], ["Si", 0.0, 0.8333, 0.44], ["Si", 0.0, 0.3333, 0.44], ["C", 1.0, 0.5, 0.4262], ["C", 0.1667, 0.8333, 0.4262], ["C", 0.0, 0.0, 0.4262], ["C", 0.1667, 0.3333, 0.4262], ["C", 0.3333, 0.6667, 0.4262], ["C", 0.3333, 0.1667, 0.4262], ["C", 0.5, 0.5, 0.4262], ["C", 0.6667, 0.8333, 0.4262], ["C", 0.5, 1.0, 0.4262], ["C", 0.6667, 0.3333, 0.4262], ["C", 0.8333, 0.6667, 0.4262], ["C", 0.8333, 0.1667, 0.4262], ["Si", 1.0, 0.5, 0.3842], ["Si", 0.1667, 0.8333, 0.3842], ["Si", 0.0, 0.0, 0.3842], ["Si", 0.1667, 0.3333, 0.3842], ["Si", 0.3333, 0.6667, 0.3842], ["Si", 0.3333, 0.1667, 0.3842], ["Si", 0.5, 0.5, 0.3842], ["Si", 0.6667, 0.8333, 0.3842], ["Si", 0.5, 1.0, 0.3842], ["Si", 0.6667, 0.3333, 0.3842], ["Si", 0.8333, 0.6667, 0.3842], ["Si", 0.8333, 0.1667, 0.3842], ["C", 0.1667, 0.6667, 0.3702], ["C", 0.3333, 0.0, 0.3702], ["C", 0.1667, 0.1667, 0.3702], ["C", 0.3333, 0.5, 0.3702], ["C", 0.5, 0.8333, 0.3702], ["C", 0.5, 0.3333, 0.3702], ["C", 0.6667, 0.6667, 0.3702], ["C", 0.8333, 0.0, 0.3702], ["C", 0.6667, 0.1667, 0.3702], ["C", 0.8333, 0.5, 0.3702], ["C", 0.0, 0.8333, 0.3702], ["C", 0.0, 0.3333, 0.3702], ["H", 0.1667, 0.6667, 0.3465], ["H", 0.3333, 0.0, 0.3465], ["H", 0.1667, 0.1667, 0.3465], ["H", 0.3333, 0.5, 0.3465], ["H", 0.5, 0.8333, 0.3465], ["H", 0.5, 0.3333, 0.3465], ["H", 0.6667, 0.6667, 0.3465], ["H", 0.8333, 0.0, 0.3465], ["H", 0.6667, 0.1667, 0.3465], ["H", 0.8333, 0.5, 0.3465], ["H", 0.0, 0.8333, 0.3465], ["H", 0.0, 0.3333, 0.3465], ["Si", 0.0052, 0.5019, 0.9997], ["Si", 0.169, 0.8377, 0.9994], ["Si", 0.0014, 0.0055, 0.0003], ["Si", 0.168, 0.3348, 0.0], ["Si", 0.3405, 0.6706, 0.9987], ["Si", 0.3385, 0.1712, 0.9992], ["Si", 0.4994, 0.5017, 0.0025], ["Si", 0.6704, 0.8344, 0.0013], ["Si", 0.5076, 0.0077, 0.9983], ["Si", 0.671, 0.3439, 0.9998], ["Si", 0.8363, 0.6687, 0.0007], ["Si", 0.833, 0.1659, 0.0022], ["C", 0.1719, 0.6705, 0.0125], ["C", 0.3378, 0.0032, 0.0127], ["C", 0.1709, 0.1696, 0.0137], ["C", 0.332, 0.502, 0.0143], ["C", 0.5039, 0.8386, 0.0132], ["C", 0.5026, 0.3362, 0.0144], ["C", 0.6693, 0.6677, 0.015], ["C", 0.8342, 0.0003, 0.0152], ["C", 0.6692, 0.1741, 0.0136], ["C", 0.8393, 0.5039, 0.0142], ["C", 0.002, 0.8374, 0.0133], ["C", 0.0015, 0.3342, 0.0142], ["Si", 0.1679, 0.6675, 0.0552], ["Si", 0.3342, 0.0004, 0.0552], ["Si", 0.1676, 0.1673, 0.0556], ["Si", 0.3325, 0.5003, 0.056], ["Si", 0.5003, 0.8344, 0.0554], ["Si", 0.5003, 0.3334, 0.056], ["Si", 0.6673, 0.667, 0.0564], ["Si", 0.8334, 0.9997, 0.0565], ["Si", 0.6667, 0.168, 0.0557], ["Si", 0.8343, 0.5003, 0.0559], ["Si", 0.0003, 0.8341, 0.0556], ["Si", 0.0004, 0.3337, 0.056], ["C", 0.1667, 0.5, 0.0696], ["C", 0.3333, 0.8333, 0.0696], ["C", 0.1667, 1.0, 0.0696], ["C", 0.3333, 0.3333, 0.0696], ["C", 0.5, 0.6667, 0.0696], ["C", 0.5, 0.1667, 0.0696], ["C", 0.6667, 0.5, 0.0696], ["C", 0.8333, 0.8333, 0.0696], ["C", 0.6667, 1.0, 0.0696], ["C", 0.8333, 0.3333, 0.0696], ["C", 0.0, 0.6667, 0.0696], ["C", 0.0, 0.1667, 0.0696], ["Si", 0.1667, 0.5, 0.1116], ["Si", 0.3333, 0.8333, 0.1116], ["Si", 0.1667, 1.0, 0.1116], ["Si", 0.3333, 0.3333, 0.1116], ["Si", 0.5, 0.6667, 0.1116], ["Si", 0.5, 0.1667, 0.1116], ["Si", 0.6667, 0.5, 0.1116], ["Si", 0.8333, 0.8333, 0.1116], ["Si", 0.6667, 1.0, 0.1116], ["Si", 0.8333, 0.3333, 0.1116], ["Si", 0.0, 0.6667, 0.1116], ["Si", 0.0, 0.1667, 0.1116], ["C", 0.1667, 0.6667, 0.1256], ["C", 0.3333, 0.0, 0.1256], ["C", 0.1667, 0.1667, 0.1256], ["C", 0.3333, 0.5, 0.1256], ["C", 0.5, 0.8333, 0.1256], ["C", 0.5, 0.3333, 0.1256], ["C", 0.6667, 0.6667, 0.1256], ["C", 0.8333, 0.0, 0.1256], ["C", 0.6667, 0.1667, 0.1256], ["C", 0.8333, 0.5, 0.1256], ["C", 0.0, 0.8333, 0.1256], ["C", 0.0, 0.3333, 0.1256], ["Si", 0.1667, 0.6667, 0.1675], ["Si", 0.3333, 0.0, 0.1675], ["Si", 0.1667, 0.1667, 0.1675], ["Si", 0.3333, 0.5, 0.1675], ["Si", 0.5, 0.8333, 0.1675], ["Si", 0.5, 0.3333, 0.1675], ["Si", 0.6667, 0.6667, 0.1675], ["Si", 0.8333, 0.0, 0.1675], ["Si", 0.6667, 0.1667, 0.1675], ["Si", 0.8333, 0.5, 0.1675], ["Si", 0.0, 0.8333, 0.1675], ["Si", 0.0, 0.3333, 0.1675], ["C", 1.0, 0.5, 0.1813], ["C", 0.1667, 0.8333, 0.1813], ["C", 0.0, 0.0, 0.1813], ["C", 0.1667, 0.3333, 0.1813], ["C", 0.3333, 0.6667, 0.1813], ["C", 0.3333, 0.1667, 0.1813], ["C", 0.5, 0.5, 0.1813], ["C", 0.6667, 0.8333, 0.1813], ["C", 0.5, 1.0, 0.1813], ["C", 0.6667, 0.3333, 0.1813], ["C", 0.8333, 0.6667, 0.1813], ["C", 0.8333, 0.1667, 0.1813], ["Si", 1.0, 0.5, 0.2233], ["Si", 0.1667, 0.8333, 0.2233], ["Si", 0.0, 0.0, 0.2233], ["Si", 0.1667, 0.3333, 0.2233], ["Si", 0.3333, 0.6667, 0.2233], ["Si", 0.3333, 0.1667, 0.2233], ["Si", 0.5, 0.5, 0.2233], ["Si", 0.6667, 0.8333, 0.2233], ["Si", 0.5, 1.0, 0.2233], ["Si", 0.6667, 0.3333, 0.2233], ["Si", 0.8333, 0.6667, 0.2233], ["Si", 0.8333, 0.1667, 0.2233], ["C", 0.1667, 0.6667, 0.2372], ["C", 0.3333, 0.0, 0.2372], ["C", 0.1667, 0.1667, 0.2372], ["C", 0.3333, 0.5, 0.2372], ["C", 0.5, 0.8333, 0.2372], ["C", 0.5, 0.3333, 0.2372], ["C", 0.6667, 0.6667, 0.2372], ["C", 0.8333, 0.0, 0.2372], ["C", 0.6667, 0.1667, 0.2372], ["C", 0.8333, 0.5, 0.2372], ["C", 0.0, 0.8333, 0.2372], ["C", 0.0, 0.3333, 0.2372], ["H", 0.1667, 0.6667, 0.261], ["H", 0.3333, 0.0, 0.261], ["H", 0.1667, 0.1667, 0.261], ["H", 0.3333, 0.5, 0.261], ["H", 0.5, 0.8333, 0.261], ["H", 0.5, 0.3333, 0.261], ["H", 0.6667, 0.6667, 0.261], ["H", 0.8333, 0.0, 0.261], ["H", 0.6667, 0.1667, 0.261], ["H", 0.8333, 0.5, 0.261], ["H", 0.0, 0.8333, 0.261], ["H", 0.0, 0.3333, 0.261], ["Ti", 0.4497, 0.781, 0.8335], ["Ti", 0.4451, 0.5161, 0.7818], ["O", 0.6587, 0.3289, 0.6438], ["O", 0.3607, 0.4719, 0.8686], ["O", 0.6653, 0.8164, 0.9647], ["O", 0.6906, 0.4998, 0.6973], ["O", 0.9081, 0.2779, 0.9216], ["O", 0.6675, 0.878, 0.6453], ["O", 0.9951, 0.0264, 0.9646], ["O", 0.9831, 0.1683, 0.7489], ["O", 0.0655, 0.7402, 0.8556], ["Ti", 0.1971, 0.7057, 0.8734], ["O", 0.6685, 0.9798, 0.9094], ["Ti", 0.0565, 0.8727, 0.8327], ["O", 0.3025, 0.9932, 0.9154], ["O", 0.8226, 0.8754, 0.8882], ["Ti", 0.0038, 0.4779, 0.9233], ["O", 0.5066, 0.2126, 0.7025], ["O", 0.1037, 0.3199, 0.8419], ["O", 0.0277, 0.8215, 0.7128], ["O", 0.1527, 0.3246, 0.9633], ["O", 0.8989, 0.5459, 0.8105], ["Ti", 0.1862, 0.0081, 0.7292], ["O", 0.3705, 0.8446, 0.8669], ["O", 0.5629, 0.0049, 0.6886], ["O", 0.5257, 0.9206, 0.746], ["O", 0.1996, 0.6923, 0.7688], ["Si", 0.9528, 0.0369, 0.771], ["O", 0.1966, 0.9095, 0.8041], ["O", 0.3694, 0.6716, 0.9624], ["Si", 0.4122, 0.5766, 0.6667], ["O", 0.5343, 0.0315, 0.9623], ["O", 0.4549, 0.9113, 0.8068], ["O", 0.4423, 0.6426, 0.7497], ["O", 0.6411, 0.5538, 0.9223], ["O", 0.8519, 0.1735, 0.642], ["O", 0.3428, 0.1623, 0.6439], ["O", 0.6073, 0.2058, 0.9144], ["O", 0.0481, 0.1243, 0.9083], ["Ti", 0.1276, 0.7644, 0.6846], ["Si", 0.2101, 0.4617, 0.8605], ["O", 0.8189, 0.6499, 0.6431], ["O", 0.7288, 0.7019, 0.7377], ["Ti", 0.4275, 0.0903, 0.6693], ["O", 0.1491, 0.8108, 0.6447], ["Si", 0.0964, 0.2981, 0.8061], ["O", 0.9537, 0.5878, 0.6922], ["O", 0.735, 0.9245, 0.7064], ["O", 0.245, 0.1831, 0.7161], ["O", 0.8824, 0.5384, 0.7517], ["Ti", 0.2657, 0.6233, 0.7355], ["Ti", 0.7525, 0.5854, 0.8224], ["O", 0.4733, 0.9959, 0.6408], ["Ti", 0.4289, 0.1759, 0.9265], ["Ti", 0.5247, 0.6659, 0.9449], ["O", 0.0798, 0.0002, 0.8617], ["Ti", 0.3223, 0.8936, 0.7805], ["O", 0.1633, 0.8428, 0.9636], ["O", 0.1481, 0.7049, 0.915], ["O", 0.3234, 0.6302, 0.6445], ["O", 0.0961, 0.456, 0.7345], ["Ti", 0.8406, 0.6311, 0.7225], ["O", 0.8686, 0.7821, 0.8208], ["O", 0.3532, 0.4551, 0.6924], ["Si", 0.7479, 0.5201, 0.9417], ["O", 0.1312, 0.4948, 0.8884], ["O", 0.4248, 0.3044, 0.9014], ["O", 0.5407, 0.6988, 0.9026], ["O", 0.145, 0.3185, 0.6419], ["O", 0.7793, 0.9272, 0.7703], ["O", 0.9579, 0.4838, 0.643], ["O", 0.3536, 0.1825, 0.9633], ["O", 0.2455, 0.6084, 0.8412], ["O", 0.8534, 0.5047, 0.9177], ["Si", 0.9982, 0.1827, 0.656], ["O", 0.0553, 0.9758, 0.7597], ["O", 0.4964, 0.5238, 0.6437], ["O", 0.014, 0.5005, 0.9635], ["O", 0.3533, 0.0253, 0.7499], ["O", 0.5044, 0.7223, 0.6868], ["Ti", 0.9977, 0.5316, 0.7802], ["O", 0.6761, 0.3712, 0.9632], ["Ti", 0.5626, 0.0814, 0.7262], ["Ti", 0.6524, 0.821, 0.7411], ["O", 0.0119, 0.1213, 0.8026], ["O", 0.6201, 0.8553, 0.8537], ["O", 0.9981, 0.0351, 0.6444], ["O", 0.8276, 0.1459, 0.9661], ["O", 0.7541, 0.214, 0.7301], ["Ti", 0.5239, 0.489, 0.8866], ["O", 0.0073, 0.3721, 0.7919], ["O", 0.9908, 0.2114, 0.6903], ["O", 0.655, 0.5224, 0.8585], ["O", 0.2727, 0.9659, 0.6921], ["O", 0.4628, 0.4052, 0.7473], ["Ti", 0.4313, 0.3489, 0.7116], ["O", 0.2594, 0.3773, 0.7921], ["O", 0.249, 0.7133, 0.704], ["O", 0.493, 0.5089, 0.9666], ["O", 0.6081, 0.515, 0.7968], ["Si", 0.6205, 0.8906, 0.6793], ["Ti", 0.8013, 0.4963, 0.6639], ["Ti", 0.0044, 0.1783, 0.9428], ["O", 0.8325, 0.6559, 0.9645], ["Si", 0.159, 0.853, 0.9281], ["O", 0.0243, 0.8648, 0.9154], ["Ti", 0.6885, 0.121, 0.9335], ["Si", 0.6631, 0.8558, 0.8876], ["O", 0.4699, 0.6574, 0.8082], ["Ti", 0.947, 0.27, 0.7242], ["Si", 0.9958, 0.9675, 0.8932]]}, "structure_after_r2scan": {"lattice_angstrom": [[9.228, 5.328, 0.0], [-9.228, 5.328, 0.0], [0.0, 0.0, 45.111]], "sites_fractional": [["Si", 0.9913, 0.4944, 0.6073], ["Si", 0.1619, 0.8269, 0.6087], ["Si", 0.9985, 0.0026, 0.6081], ["Si", 0.1635, 0.3314, 0.6056], ["Si", 0.3285, 0.6577, 0.6087], ["Si", 0.3318, 0.1646, 0.6076], ["Si", 0.4988, 0.5024, 0.6073], ["Si", 0.6663, 0.8398, 0.6085], ["Si", 0.4928, 0.9958, 0.6057], ["Si", 0.6625, 0.3297, 0.6072], ["Si", 0.8288, 0.6634, 0.6071], ["Si", 0.8325, 0.1668, 0.606], ["C", 0.1638, 0.6619, 0.5948], ["C", 0.3264, 0.9961, 0.5932], ["C", 0.1662, 0.165, 0.5934], ["C", 0.3311, 0.4968, 0.593], ["C", 0.4951, 0.8285, 0.5944], ["C", 0.4977, 0.3337, 0.5942], ["C", 0.6654, 0.6705, 0.5944], ["C", 0.8319, 0.9995, 0.593], ["C", 0.6635, 0.1637, 0.5936], ["C", 0.8277, 0.4975, 0.5925], ["C", 0.9974, 0.8331, 0.5953], ["C", 0.9978, 0.333, 0.5923], ["Si", 0.1665, 0.6657, 0.5523], ["Si", 0.3313, 0.9989, 0.5517], ["Si", 0.1668, 0.166, 0.5517], ["Si", 0.3328, 0.4994, 0.5515], ["Si", 0.4989, 0.8318, 0.5521], ["Si", 0.4995, 0.3336, 0.552], ["Si", 0.6667, 0.6678, 0.5521], ["Si", 0.8331, 0.9995, 0.5516], ["Si", 0.6665, 0.1665, 0.5516], ["Si", 0.8321, 0.4993, 0.5514], ["Si", 0.9997, 0.8337, 0.5524], ["Si", 0.9996, 0.3336, 0.5512], ["C", 0.1667, 0.5, 0.5378], ["C", 0.3333, 0.8333, 0.5378], ["C", 0.1667, 1.0, 0.5378], ["C", 0.3333, 0.3333, 0.5378], ["C", 0.5, 0.6667, 0.5378], ["C", 0.5, 0.1667, 0.5378], ["C", 0.6667, 0.5, 0.5378], ["C", 0.8333, 0.8333, 0.5378], ["C", 0.6667, 1.0, 0.5378], ["C", 0.8333, 0.3333, 0.5378], ["C", 0.0, 0.6667, 0.5378], ["C", 0.0, 0.1667, 0.5378], ["Si", 0.1667, 0.5, 0.4959], ["Si", 0.3333, 0.8333, 0.4959], ["Si", 0.1667, 1.0, 0.4959], ["Si", 0.3333, 0.3333, 0.4959], ["Si", 0.5, 0.6667, 0.4959], ["Si", 0.5, 0.1667, 0.4959], ["Si", 0.6667, 0.5, 0.4959], ["Si", 0.8333, 0.8333, 0.4959], ["Si", 0.6667, 1.0, 0.4959], ["Si", 0.8333, 0.3333, 0.4959], ["Si", 0.0, 0.6667, 0.4959], ["Si", 0.0, 0.1667, 0.4959], ["C", 0.1667, 0.6667, 0.4819], ["C", 0.3333, 0.0, 0.4819], ["C", 0.1667, 0.1667, 0.4819], ["C", 0.3333, 0.5, 0.4819], ["C", 0.5, 0.8333, 0.4819], ["C", 0.5, 0.3333, 0.4819], ["C", 0.6667, 0.6667, 0.4819], ["C", 0.8333, 0.0, 0.4819], ["C", 0.6667, 0.1667, 0.4819], ["C", 0.8333, 0.5, 0.4819], ["C", 0.0, 0.8333, 0.4819], ["C", 0.0, 0.3333, 0.4819], ["Si", 0.1667, 0.6667, 0.44], ["Si", 0.3333, 0.0, 0.44], ["Si", 0.1667, 0.1667, 0.44], ["Si", 0.3333, 0.5, 0.44], ["Si", 0.5, 0.8333, 0.44], ["Si", 0.5, 0.3333, 0.44], ["Si", 0.6667, 0.6667, 0.44], ["Si", 0.8333, 0.0, 0.44], ["Si", 0.6667, 0.1667, 0.44], ["Si", 0.8333, 0.5, 0.44], ["Si", 0.0, 0.8333, 0.44], ["Si", 0.0, 0.3333, 0.44], ["C", 1.0, 0.5, 0.4262], ["C", 0.1667, 0.8333, 0.4262], ["C", 0.0, 0.0, 0.4262], ["C", 0.1667, 0.3333, 0.4262], ["C", 0.3333, 0.6667, 0.4262], ["C", 0.3333, 0.1667, 0.4262], ["C", 0.5, 0.5, 0.4262], ["C", 0.6667, 0.8333, 0.4262], ["C", 0.5, 1.0, 0.4262], ["C", 0.6667, 0.3333, 0.4262], ["C", 0.8333, 0.6667, 0.4262], ["C", 0.8333, 0.1667, 0.4262], ["Si", 1.0, 0.5, 0.3842], ["Si", 0.1667, 0.8333, 0.3842], ["Si", 0.0, 0.0, 0.3842], ["Si", 0.1667, 0.3333, 0.3842], ["Si", 0.3333, 0.6667, 0.3842], ["Si", 0.3333, 0.1667, 0.3842], ["Si", 0.5, 0.5, 0.3842], ["Si", 0.6667, 0.8333, 0.3842], ["Si", 0.5, 1.0, 0.3842], ["Si", 0.6667, 0.3333, 0.3842], ["Si", 0.8333, 0.6667, 0.3842], ["Si", 0.8333, 0.1667, 0.3842], ["C", 0.1667, 0.6667, 0.3702], ["C", 0.3333, 0.0, 0.3702], ["C", 0.1667, 0.1667, 0.3702], ["C", 0.3333, 0.5, 0.3702], ["C", 0.5, 0.8333, 0.3702], ["C", 0.5, 0.3333, 0.3702], ["C", 0.6667, 0.6667, 0.3702], ["C", 0.8333, 0.0, 0.3702], ["C", 0.6667, 0.1667, 0.3702], ["C", 0.8333, 0.5, 0.3702], ["C", 0.0, 0.8333, 0.3702], ["C", 0.0, 0.3333, 0.3702], ["H", 0.1667, 0.6667, 0.3465], ["H", 0.3333, 0.0, 0.3465], ["H", 0.1667, 0.1667, 0.3465], ["H", 0.3333, 0.5, 0.3465], ["H", 0.5, 0.8333, 0.3465], ["H", 0.5, 0.3333, 0.3465], ["H", 0.6667, 0.6667, 0.3465], ["H", 0.8333, 0.0, 0.3465], ["H", 0.6667, 0.1667, 0.3465], ["H", 0.8333, 0.5, 0.3465], ["H", 0.0, 0.8333, 0.3465], ["H", 0.0, 0.3333, 0.3465], ["Si", 0.0044, 0.5004, 0.0], ["Si", 0.1688, 0.8358, 0.9996], ["Si", 0.0008, 0.0035, 0.0006], ["Si", 0.1674, 0.3332, 0.0001], ["Si", 0.3387, 0.6692, 0.9992], ["Si", 0.3379, 0.1693, 0.9992], ["Si", 0.4989, 0.5005, 0.0022], ["Si", 0.6691, 0.8326, 0.0013], ["Si", 0.5075, 0.0066, 0.9982], ["Si", 0.671, 0.3422, 0.0001], ["Si", 0.8353, 0.6666, 0.0005], ["Si", 0.8328, 0.1644, 0.0023], ["C", 0.1708, 0.6691, 0.0128], ["C", 0.3373, 0.0016, 0.0127], ["C", 0.1707, 0.1683, 0.0137], ["C", 0.3318, 0.5007, 0.0143], ["C", 0.5033, 0.8375, 0.0132], ["C", 0.5022, 0.3351, 0.0142], ["C", 0.6689, 0.6665, 0.0148], ["C", 0.8335, 0.9986, 0.0152], ["C", 0.6692, 0.1728, 0.0136], ["C", 0.8388, 0.5027, 0.0142], ["C", 0.0015, 0.8355, 0.0131], ["C", 0.0011, 0.3328, 0.0142], ["Si", 0.1677, 0.6671, 0.0553], ["Si", 0.3343, 0.0002, 0.0551], ["Si", 0.1676, 0.167, 0.0556], ["Si", 0.3323, 0.4998, 0.0559], ["Si", 0.5001, 0.8343, 0.0554], ["Si", 0.5002, 0.3333, 0.0559], ["Si", 0.6673, 0.6666, 0.0562], ["Si", 0.833, 0.9991, 0.0564], ["Si", 0.6667, 0.1679, 0.0557], ["Si", 0.8343, 0.5001, 0.0559], ["Si", 0.0, 0.8337, 0.0555], ["Si", 0.0002, 0.3334, 0.056], ["C", 0.1667, 0.5, 0.0696], ["C", 0.3333, 0.8333, 0.0696], ["C", 0.1667, 1.0, 0.0696], ["C", 0.3333, 0.3333, 0.0696], ["C", 0.5, 0.6667, 0.0696], ["C", 0.5, 0.1667, 0.0696], ["C", 0.6667, 0.5, 0.0696], ["C", 0.8333, 0.8333, 0.0696], ["C", 0.6667, 1.0, 0.0696], ["C", 0.8333, 0.3333, 0.0696], ["C", 0.0, 0.6667, 0.0696], ["C", 0.0, 0.1667, 0.0696], ["Si", 0.1667, 0.5, 0.1116], ["Si", 0.3333, 0.8333, 0.1116], ["Si", 0.1667, 1.0, 0.1116], ["Si", 0.3333, 0.3333, 0.1116], ["Si", 0.5, 0.6667, 0.1116], ["Si", 0.5, 0.1667, 0.1116], ["Si", 0.6667, 0.5, 0.1116], ["Si", 0.8333, 0.8333, 0.1116], ["Si", 0.6667, 1.0, 0.1116], ["Si", 0.8333, 0.3333, 0.1116], ["Si", 0.0, 0.6667, 0.1116], ["Si", 0.0, 0.1667, 0.1116], ["C", 0.1667, 0.6667, 0.1256], ["C", 0.3333, 0.0, 0.1256], ["C", 0.1667, 0.1667, 0.1256], ["C", 0.3333, 0.5, 0.1256], ["C", 0.5, 0.8333, 0.1256], ["C", 0.5, 0.3333, 0.1256], ["C", 0.6667, 0.6667, 0.1256], ["C", 0.8333, 0.0, 0.1256], ["C", 0.6667, 0.1667, 0.1256], ["C", 0.8333, 0.5, 0.1256], ["C", 0.0, 0.8333, 0.1256], ["C", 0.0, 0.3333, 0.1256], ["Si", 0.1667, 0.6667, 0.1675], ["Si", 0.3333, 0.0, 0.1675], ["Si", 0.1667, 0.1667, 0.1675], ["Si", 0.3333, 0.5, 0.1675], ["Si", 0.5, 0.8333, 0.1675], ["Si", 0.5, 0.3333, 0.1675], ["Si", 0.6667, 0.6667, 0.1675], ["Si", 0.8333, 0.0, 0.1675], ["Si", 0.6667, 0.1667, 0.1675], ["Si", 0.8333, 0.5, 0.1675], ["Si", 0.0, 0.8333, 0.1675], ["Si", 0.0, 0.3333, 0.1675], ["C", 1.0, 0.5, 0.1813], ["C", 0.1667, 0.8333, 0.1813], ["C", 0.0, 0.0, 0.1813], ["C", 0.1667, 0.3333, 0.1813], ["C", 0.3333, 0.6667, 0.1813], ["C", 0.3333, 0.1667, 0.1813], ["C", 0.5, 0.5, 0.1813], ["C", 0.6667, 0.8333, 0.1813], ["C", 0.5, 1.0, 0.1813], ["C", 0.6667, 0.3333, 0.1813], ["C", 0.8333, 0.6667, 0.1813], ["C", 0.8333, 0.1667, 0.1813], ["Si", 1.0, 0.5, 0.2233], ["Si", 0.1667, 0.8333, 0.2233], ["Si", 0.0, 0.0, 0.2233], ["Si", 0.1667, 0.3333, 0.2233], ["Si", 0.3333, 0.6667, 0.2233], ["Si", 0.3333, 0.1667, 0.2233], ["Si", 0.5, 0.5, 0.2233], ["Si", 0.6667, 0.8333, 0.2233], ["Si", 0.5, 1.0, 0.2233], ["Si", 0.6667, 0.3333, 0.2233], ["Si", 0.8333, 0.6667, 0.2233], ["Si", 0.8333, 0.1667, 0.2233], ["C", 0.1667, 0.6667, 0.2372], ["C", 0.3333, 0.0, 0.2372], ["C", 0.1667, 0.1667, 0.2372], ["C", 0.3333, 0.5, 0.2372], ["C", 0.5, 0.8333, 0.2372], ["C", 0.5, 0.3333, 0.2372], ["C", 0.6667, 0.6667, 0.2372], ["C", 0.8333, 0.0, 0.2372], ["C", 0.6667, 0.1667, 0.2372], ["C", 0.8333, 0.5, 0.2372], ["C", 0.0, 0.8333, 0.2372], ["C", 0.0, 0.3333, 0.2372], ["H", 0.1667, 0.6667, 0.261], ["H", 0.3333, 0.0, 0.261], ["H", 0.1667, 0.1667, 0.261], ["H", 0.3333, 0.5, 0.261], ["H", 0.5, 0.8333, 0.261], ["H", 0.5, 0.3333, 0.261], ["H", 0.6667, 0.6667, 0.261], ["H", 0.8333, 0.0, 0.261], ["H", 0.6667, 0.1667, 0.261], ["H", 0.8333, 0.5, 0.261], ["H", 0.0, 0.8333, 0.261], ["H", 0.0, 0.3333, 0.261], ["Ti", 0.4508, 0.7705, 0.8333], ["Ti", 0.4502, 0.5077, 0.7818], ["O", 0.6596, 0.325, 0.6439], ["O", 0.3648, 0.4679, 0.8692], ["O", 0.6609, 0.8138, 0.9646], ["O", 0.6963, 0.4907, 0.6976], ["O", 0.906, 0.2739, 0.9217], ["O", 0.6733, 0.869, 0.6448], ["O", 0.9942, 0.023, 0.9648], ["O", 0.9994, 0.1629, 0.7482], ["O", 0.0575, 0.7226, 0.857], ["Ti", 0.1968, 0.6951, 0.8734], ["O", 0.6703, 0.9786, 0.9091], ["Ti", 0.047, 0.8572, 0.8349], ["O", 0.3069, 0.9843, 0.9155], ["O", 0.8191, 0.8634, 0.8898], ["Ti", 0.0052, 0.4731, 0.9238], ["O", 0.5155, 0.2056, 0.7027], ["O", 0.109, 0.3099, 0.8421], ["O", 0.0355, 0.8135, 0.712], ["O", 0.1522, 0.3222, 0.9633], ["O", 0.9013, 0.5331, 0.811], ["Ti", 0.1943, 0.9995, 0.7282], ["O", 0.368, 0.836, 0.866], ["O", 0.5858, 0.0049, 0.688], ["O", 0.5472, 0.9163, 0.7437], ["O", 0.1969, 0.6841, 0.7704], ["Si", 0.9648, 0.0297, 0.7703], ["O", 0.1903, 0.9055, 0.807], ["O", 0.3635, 0.6698, 0.9627], ["Si", 0.4162, 0.573, 0.6667], ["O", 0.535, 0.0315, 0.962], ["O", 0.4495, 0.8952, 0.8057], ["O", 0.4473, 0.636, 0.7508], ["O", 0.638, 0.5399, 0.9215], ["O", 0.8544, 0.1714, 0.6421], ["O", 0.3439, 0.1602, 0.6442], ["O", 0.61, 0.2064, 0.9145], ["O", 0.0423, 0.1169, 0.9086], ["Ti", 0.1339, 0.7566, 0.6843], ["Si", 0.2123, 0.4526, 0.8608], ["O", 0.8199, 0.6445, 0.6434], ["O", 0.7345, 0.689, 0.7382], ["Ti", 0.4324, 0.0908, 0.6686], ["O", 0.1505, 0.8067, 0.6448], ["Si", 0.1018, 0.2875, 0.8063], ["O", 0.9595, 0.5792, 0.6921], ["O", 0.7509, 0.9119, 0.7053], ["O", 0.2553, 0.176, 0.7153], ["O", 0.8885, 0.527, 0.7516], ["Ti", 0.2727, 0.6208, 0.737], ["Ti", 0.7518, 0.5676, 0.8229], ["O", 0.4766, 0.9932, 0.6413], ["Ti", 0.429, 0.1675, 0.9271], ["Ti", 0.517, 0.6642, 0.9452], ["O", 0.0748, 0.9885, 0.863], ["Ti", 0.3083, 0.8836, 0.7828], ["O", 0.1653, 0.837, 0.9637], ["O", 0.1518, 0.6982, 0.9152], ["O", 0.3273, 0.6289, 0.6451], ["O", 0.106, 0.4521, 0.736], ["Ti", 0.8463, 0.6206, 0.7224], ["O", 0.8601, 0.7642, 0.8224], ["O", 0.3606, 0.4505, 0.6924], ["Si", 0.7483, 0.5151, 0.9417], ["O", 0.134, 0.4862, 0.8888], ["O", 0.4166, 0.2879, 0.9009], ["O", 0.5392, 0.6957, 0.9035], ["O", 0.1469, 0.318, 0.6419], ["O", 0.7915, 0.9205, 0.7694], ["O", 0.9612, 0.4806, 0.6426], ["O", 0.352, 0.1777, 0.9631], ["O", 0.2463, 0.5982, 0.8412], ["O", 0.8577, 0.5039, 0.918], ["Si", 0.0012, 0.1809, 0.6558], ["O", 0.0645, 0.965, 0.7591], ["O", 0.4995, 0.5213, 0.6435], ["O", 0.0136, 0.4972, 0.9638], ["O", 0.3512, 0.0051, 0.7504], ["O", 0.5115, 0.7177, 0.6871], ["Ti", 0.9995, 0.5186, 0.7806], ["O", 0.6774, 0.3678, 0.9633], ["Ti", 0.5778, 0.0753, 0.725], ["Ti", 0.6639, 0.8147, 0.7403], ["O", 0.0208, 0.1117, 0.8022], ["O", 0.6201, 0.85, 0.8542], ["O", 0.0007, 0.0336, 0.6444], ["O", 0.8279, 0.1444, 0.9662], ["O", 0.7677, 0.21, 0.7307], ["Ti", 0.523, 0.4715, 0.8867], ["O", 0.0105, 0.359, 0.7921], ["O", 0.9973, 0.2095, 0.6903], ["O", 0.6526, 0.4987, 0.8586], ["O", 0.2833, 0.958, 0.6919], ["O", 0.4673, 0.3976, 0.7471], ["Ti", 0.4403, 0.3444, 0.7111], ["O", 0.2649, 0.3695, 0.7922], ["O", 0.2552, 0.7066, 0.7052], ["O", 0.493, 0.5085, 0.9662], ["O", 0.6114, 0.5014, 0.7966], ["Si", 0.6338, 0.8835, 0.679], ["Ti", 0.8081, 0.4914, 0.6632], ["Ti", 0.0033, 0.174, 0.9434], ["O", 0.83, 0.6519, 0.9642], ["Si", 0.1621, 0.8461, 0.9284], ["O", 0.0274, 0.8598, 0.9163], ["Ti", 0.6907, 0.1204, 0.9334], ["Si", 0.6621, 0.8501, 0.8883], ["O", 0.4748, 0.646, 0.8093], ["Ti", 0.9593, 0.2668, 0.7247], ["Si", 0.9921, 0.9589, 0.8945]]}, "definitions": "The barrier for holes is the channel's valence edge less the insulator's, and that for electrons is the insulator's conduction edge less the channel's. By our own rule, the glass's valence edge passes over one filled level for every 20 anions, which in oxides usually puts it 0.2 to 0.7 eV under the highest, and with nitrogen can put it further. Its conduction edge passes over up to as many empty levels that are spread over fewer than ten atoms.", "run_times": ["r²SCAN and HSE06 on the channel's crystal (8 atoms): 8 s on 16 vCPUs (Intel Xeon).", "melt, quench and vibrations of the glass with PET-MAD, 6 runs (108 atoms): 1,566 to 6,342 s each on 4 vCPUs (AMD EPYC, Intel Xeon).", "r²SCAN relaxation of the glass in the DFT code, 6 runs (108 atoms): 240 to 844 s each on 16 vCPUs (AMD EPYC, Intel Xeon).", "levels of the glass in the DFT code, once with HSE06 and twice with dielectric-dependent PBE0, 6 runs (108 atoms): 323 to 597 s each on 16 vCPUs (AMD EPYC, Intel Xeon).", "melt and quench of the insulator on the channel with PET-MAD, 10 runs (279 atoms): 758 to 2,045 s each on 16 vCPUs (AMD EPYC, Intel Xeon).", "r²SCAN relaxation of the stack in the DFT code, 10 runs (375 atoms): 203 to 342 s each on 16 vCPUs (AMD EPYC, Intel Xeon)."]}